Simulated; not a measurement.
{"material": "amorphous SiO₂/largely crystalline HfO₂ with an oxide layer of 50% Ta and 50% Y, at 3.6×10¹⁴ cations/cm²", "family": "thinner and thicker dipole layers between amorphous silica and largely crystalline hafnia", "design": {"dopant": "Y", "codopant": "Ta", "share": 50, "cations": 4}, "added_cations_1e14_per_cm2": {"Ta": 1.81, "Y": 1.81}, "method": "Learned potentials made this structure. NEP89 quenched the two films, and PET-MAD relaxed them, and then, with every mass set to 25 u, melted the middle of the stack at 5000 K, held it at 3200 K for 4.5 ps, cooled it to 1400 K in 9 ps and then to 100 K, and relaxed it. r²SCAN at 500 eV (PAW, Γ point, dipole correction) then relaxed it for up to 12 steps, towards 0.12 eV/Å. Atoms tagged 0 stayed where the potentials put them, and those tagged 2 moved as one body. The undoped stacks' and crystalline oxides' values were calculated beforehand in the DFT code, with the same PAW files. A threshold shift is the vacuum step of a blank, which is the same stack with a layer of HfO₂, less this stack's. The blank's layer has as many cations as this one. What HSE06 adds to the blank is taken from a blank with eight. No cell was tested for whether bonds still join the silica to the hafnia.", "check_against_measurements": "At this dose the method failed its check. With La, Al and Y, mean shifts from the blank were 0.165 V off, where predicting no shift gives 0.166, though the three came out in the measured order. From the stack with no layer, which wasn't the check's zero, they were 0.05 V off. The measured values were interpolated or scaled from other doses, and the other elements and quantities are unchecked at this one. Measured with Ta alone, in other stacks: about +0.1 V from a cap of unknown dose (Sato et al., VLSI Symposium 2008). Measured with Y alone, in other stacks: −0.14 V for 0.1 nm of its oxide, and −0.22 V for 0.7 nm (Zheng et al., IEEE Transactions on Electron Devices, 2022).", "limits": "There is no silicon channel, gate metal or fixed charge, and the layer was put at the interface by hand. The potentials have no explicit long-range electrostatics. PET-MAD's energies favour large dipoles more than r²SCAN's do, so it probably exaggerates differences between layers. The slab's free faces can set its gap. The melt's height is fixed by an assumed volume for each oxide, which the added thickness mostly repeats.", "note": "This is one small glass. Its step scatters from glass to glass by 0.6 to 1.2 V, depending on the layer, so only the mean of many is a prediction. A state's shares are as the DFT code divides it among the atoms, and another division would give other shares.", "zero_of_the_shifts": "The blank only adds HfO₂ to HfO₂, which should shift nothing, yet its vacuum step lies 0.21 ± 0.05 V from that of the stack with no layer, for an unknown cause. So the zero of these shifts is unsure by about that much, and those from the blank were mostly more negative than the measured ones. This layer's mean shift is negative from the blank and positive from the stack with no layer, so the calculation doesn't show which way it moves a threshold.", "threshold_shift_of_all_cells_V": {"mean": -0.13, "standard_error": 0.082, "cells": 127, "mean_from_the_stack_with_no_layer": 0.084}, "r2SCAN": {"vacuum_step_hafnia_less_silica_eV": -1.163, "slab_gap_eV": 4.2, "highest_filled_state_shares": {"O": 0.96, "Si": 0.0, "Hf": 0.04, "Ta": 0.0, "Y": 0.0}, "lowest_empty_state_shares": {"O": 0.41, "Si": 0.02, "Hf": 0.07, "Ta": 0.48, "Y": 0.02}, "threshold_shift_V": 0.043, "largest_force_left_eV_per_angstrom": 0.094, "dopants": {"Ta": {"effective_coordination_number": 4.29, "oxygen_bond_angstrom": 1.874, "share_of_its_oxygens_on_Si": 0.33, "share_of_its_oxygens_on_Hf": 0.67}, "Y": {"effective_coordination_number": 4.76, "oxygen_bond_angstrom": 2.231, "share_of_its_oxygens_on_Si": 0.3, "share_of_its_oxygens_on_Hf": 0.7}}, "Si_O_Si_bridges": 44, "oxygens_on_one_Si": 8, "O_O_bonds": 0}, "HSE06_on_that_structure": {"vacuum_step_hafnia_less_silica_eV": -1.255, "slab_gap_eV": 5.346}, "structure_from_the_learned_potentials": {"cell_angstrom": [10.5, 10.5, 28.0], "elements": "O O O O Si O O Si O O O Si O O Si O O Si O O O O O O O O O O Si O Si O Si O O Si O Si O O O O Si O Si O O Si O O Si Si Si O O Si O O O O O Si Si O Si Si O Si Si Si O O O O O O O O O O O Hf Hf O Hf Hf O O O O O O O O O O O O O Hf O Hf O Hf O O O Hf O O O O Hf O O O O O Hf O Hf O Hf Hf Hf Hf Hf Hf Hf Hf O O O Hf Hf O O Hf O O O Hf O Hf Ta O O O O O O Y O Y O Ta", "tags": "101111010100111100110011010010011000100010010101010101110000000101001001112111112221212111222121222222121211122211112212112111112122122222221112111111111111", "positions_angstrom": [[1.397, 2.066, 9.869], [8.316, 8.392, 5.465], [5.684, 4.957, 12.25], [1.52, 0.169, 12.064], [1.668, 2.958, 11.276], [2.124, 4.489, 11.354], [6.318, 6.711, 5.286], [3.072, 0.671, 11.976], [1.421, 1.264, 5.54], [6.298, 0.582, 10.431], [6.534, 1.057, 5.965], [5.37, 5.598, 5.978], [4.864, 8.893, 10.147], [4.533, 5.182, 9.613], [9.874, 7.44, 12.897], [0.227, 2.824, 12.06], [9.181, 1.003, 5.606], [1.27, 0.757, 8.837], [7.574, 10.077, 12.633], [8.348, 1.771, 11.443], [0.269, 9.429, 5.741], [5.67, 9.144, 5.773], [8.422, 7.002, 12.2], [3.13, 7.372, 9.09], [2.613, 5.385, 7.581], [6.63, 6.537, 10.413], [7.86, 4.992, 8.142], [8.038, 2.604, 7.323], [5.307, 5.781, 10.904], [3.978, 0.631, 5.741], [2.709, 4.539, 6.197], [9.235, 6.335, 9.869], [3.606, 7.964, 10.51], [3.137, 3.019, 6.494], [5.168, 0.045, 8.038], [8.206, 8.943, 8.365], [0.942, 9.893, 9.672], [0.126, 0.5, 6.124], [1.202, 4.577, 5.605], [2.591, 0.856, 7.91], [2.872, 2.25, 12.188], [9.595, 8.329, 7.786], [6.825, 8.054, 6.047], [4.182, 6.814, 11.531], [2.78, 1.459, 6.409], [3.694, 0.545, 10.448], [8.992, 4.563, 5.803], [8.094, 7.183, 10.611], [10.44, 6.802, 5.812], [2.334, 1.945, 15.528], [10.389, 5.257, 6.285], [1.04, 9.405, 11.217], [3.793, 6.082, 8.422], [10.274, 8.706, 11.905], [9.304, 3.755, 10.061], [7.038, 0.898, 11.859], [3.939, 5.173, 5.309], [8.042, 10.459, 7.8], [7.034, 8.044, 7.676], [0.086, 0.824, 7.736], [4.993, 6.322, 7.378], [9.786, 8.22, 6.171], [7.77, 4.099, 6.793], [8.109, 8.684, 9.962], [9.235, 4.966, 9.012], [5.019, 10.449, 9.683], [6.305, 4.276, 6.134], [5.329, 0.082, 6.415], [9.24, 3.095, 11.547], [7.97, 1.132, 6.688], [10.423, 5.112, 7.92], [2.287, 8.358, 11.325], [6.97, 3.611, 18.396], [9.865, 5.729, 16.829], [5.737, 7.105, 22.66], [10.041, 7.116, 19.131], [4.471, 3.508, 19.041], [10.079, 1.5, 16.942], [1.646, 3.629, 18.052], [4.509, 0.066, 19.06], [8.5, 1.853, 20.897], [1.78, 8.85, 22.286], [4.366, 0.102, 21.187], [3.832, 10.21, 13.035], [9.614, 3.603, 21.187], [5.958, 5.345, 18.566], [5.778, 5.348, 20.704], [1.875, 7.088, 17.846], [9.402, 7.984, 14.349], [9.85, 3.606, 19.09], [8.179, 7.099, 22.712], [2.927, 0.101, 22.71], [3.251, 5.352, 20.898], [6.135, 1.705, 12.928], [0.486, 7.103, 22.658], [9.739, 0.121, 19.103], [5.737, 3.601, 22.662], [0.529, 8.849, 20.701], [2.928, 3.601, 22.714], [1.779, 5.351, 22.286], [8.178, 0.1, 22.71], [7.032, 8.85, 22.287], [9.994, 8.888, 17.079], [1.78, 1.849, 22.286], [10.28, 0.181, 14.495], [0.528, 5.352, 20.7], [7.528, 6.169, 14.806], [3.376, 6.758, 16.486], [4.752, 7.17, 19.086], [3.25, 1.852, 20.898], [8.502, 8.85, 20.897], [8.499, 5.352, 20.896], [8.537, 7.118, 16.347], [4.498, 8.518, 16.705], [3.885, 7.379, 14.398], [0.544, 6.399, 13.022], [8.178, 3.603, 22.714], [5.778, 1.843, 20.704], [1.158, 0.51, 15.883], [0.527, 1.842, 20.702], [5.811, 2.033, 18.582], [6.932, 0.114, 18.271], [7.03, 1.849, 22.288], [5.486, 8.991, 18.46], [6.149, 1.642, 14.972], [0.77, 8.732, 18.569], [0.557, 1.959, 18.617], [0.34, 5.303, 18.453], [4.365, 3.602, 21.19], [8.67, 0.014, 17.316], [2.928, 7.101, 22.712], [5.778, 8.849, 20.704], [1.582, 0.124, 17.981], [9.616, 0.102, 21.185], [7.03, 5.351, 22.288], [3.25, 8.851, 20.897], [0.487, 3.603, 22.656], [4.366, 7.103, 21.187], [5.738, 0.102, 22.66], [0.486, 0.101, 22.658], [7.787, 9.053, 16.072], [8.56, 9.859, 14.325], [5.509, 10.275, 15.054], [9.616, 7.102, 21.185], [7.089, 4.874, 13.579], [8.514, 4.089, 12.654], [7.907, 1.028, 15.517], [5.115, 2.097, 16.67], [7.168, 6.783, 17.774], [6.372, 3.708, 14.734], [2.325, 9.42, 15.422], [3.317, 3.484, 16.657], [4.624, 5.364, 17.06], [2.515, 5.749, 13.116], [2.637, 5.256, 15.331], [4.01, 9.235, 14.709]]}, "structure_after_r2SCAN": {"cell_angstrom": [10.5, 10.5, 28.0], "elements": "O O O O Si O O Si O O O Si O O Si O O Si O O O O O O O O O O Si O Si O Si O O Si O Si O O O O Si O Si O O Si O O Si Si Si O O Si O O O O O Si Si O Si Si O Si Si Si O O O O O O O O O O O Hf Hf O Hf Hf O O O O O O O O O O O O O Hf O Hf O Hf O O O Hf O O O O Hf O O O O O Hf O Hf O Hf Hf Hf Hf Hf Hf Hf Hf O O O Hf Hf O O Hf O O O Hf O Hf Ta O O O O O O Y O Y O Ta", "tags": "101111010100111100110011010010011000100010010101010101110000000101001001112111112221212111222121222222121211122211112212112111112122122222221112111111111111", "positions_angstrom": [[1.362, 2.08, 9.839], [8.316, 8.392, 5.465], [5.726, 4.982, 12.188], [1.554, 0.188, 11.994], [1.668, 3.014, 11.21], [2.105, 4.548, 11.245], [6.318, 6.711, 5.286], [3.086, 0.742, 11.839], [1.421, 1.264, 5.54], [6.312, 0.704, 10.277], [6.534, 1.057, 5.965], [5.37, 5.598, 5.978], [4.868, 8.973, 10.195], [4.507, 5.155, 9.598], [9.817, 7.48, 12.808], [0.267, 2.862, 12.048], [9.181, 1.003, 5.606], [1.27, 0.757, 8.837], [7.444, 10.111, 12.448], [8.418, 1.777, 11.4], [0.269, 9.429, 5.741], [5.67, 9.144, 5.773], [8.349, 7.038, 12.15], [3.185, 7.411, 9.067], [2.613, 5.385, 7.581], [6.596, 6.558, 10.303], [7.86, 4.992, 8.142], [8.038, 2.604, 7.323], [5.308, 5.784, 10.855], [3.978, 0.631, 5.741], [2.709, 4.539, 6.197], [9.215, 6.342, 9.858], [3.63, 8.004, 10.496], [3.137, 3.019, 6.494], [5.168, 0.045, 8.038], [8.206, 8.943, 8.365], [0.978, 9.874, 9.637], [0.126, 0.5, 6.124], [1.202, 4.577, 5.605], [2.591, 0.856, 7.91], [2.887, 2.31, 12.093], [9.595, 8.329, 7.786], [6.825, 8.054, 6.047], [4.21, 6.838, 11.483], [2.78, 1.459, 6.409], [3.671, 0.636, 10.311], [8.992, 4.563, 5.803], [8.05, 7.194, 10.555], [10.44, 6.802, 5.812], [2.216, 2.168, 15.201], [10.389, 5.257, 6.285], [1.055, 9.407, 11.185], [3.793, 6.082, 8.422], [10.253, 8.732, 11.823], [9.333, 3.756, 10.043], [7.032, 0.987, 11.705], [3.939, 5.173, 5.309], [8.042, 10.459, 7.8], [7.034, 8.044, 7.676], [0.086, 0.824, 7.736], [4.993, 6.322, 7.378], [9.786, 8.22, 6.171], [7.77, 4.099, 6.793], [8.093, 8.706, 9.954], [9.235, 4.966, 9.012], [5.015, 10.502, 9.649], [6.305, 4.276, 6.134], [5.329, 0.082, 6.415], [9.277, 3.121, 11.538], [7.97, 1.132, 6.688], [10.423, 5.112, 7.92], [2.282, 8.332, 11.311], [6.95, 3.729, 18.015], [9.876, 5.816, 16.457], [5.67, 7.266, 22.266], [9.944, 7.3, 18.699], [4.434, 3.668, 18.661], [10.04, 1.679, 16.592], [1.64, 3.804, 17.748], [4.47, 0.193, 18.678], [8.432, 2.014, 20.504], [1.712, 9.011, 21.893], [4.299, 0.262, 20.793], [3.934, 10.275, 12.796], [9.546, 3.764, 20.793], [5.969, 5.466, 18.216], [5.711, 5.509, 20.31], [1.84, 7.24, 17.562], [9.375, 8.088, 14.234], [9.814, 3.772, 18.702], [8.112, 7.26, 22.319], [2.86, 0.262, 22.317], [3.184, 5.513, 20.505], [6.103, 1.864, 12.69], [0.419, 7.264, 22.265], [9.73, 0.275, 18.741], [5.67, 3.762, 22.268], [0.462, 9.01, 20.308], [2.86, 3.762, 22.32], [1.712, 5.512, 21.892], [8.111, 0.261, 22.317], [6.964, 9.011, 21.894], [10.011, 9.094, 16.706], [1.713, 2.01, 21.893], [10.169, 0.288, 14.173], [0.461, 5.513, 20.306], [7.514, 6.307, 14.718], [3.427, 6.884, 16.308], [4.649, 7.306, 18.661], [3.183, 2.013, 20.504], [8.434, 9.011, 20.504], [8.432, 5.513, 20.503], [8.587, 7.293, 16.197], [4.454, 8.697, 16.424], [3.861, 7.469, 14.212], [0.44, 6.398, 12.922], [8.111, 3.764, 22.32], [5.71, 2.004, 20.311], [1.083, 0.69, 15.51], [0.46, 2.003, 20.309], [5.775, 2.174, 18.221], [6.918, 0.318, 18.005], [6.963, 2.01, 21.895], [5.51, 9.146, 18.128], [6.115, 1.749, 14.704], [0.759, 8.922, 18.21], [0.537, 2.15, 18.244], [0.337, 5.466, 18.09], [4.298, 3.763, 20.797], [8.637, 0.197, 17.016], [2.86, 7.262, 22.318], [5.711, 9.01, 20.31], [1.552, 0.304, 17.605], [9.549, 0.263, 20.791], [6.963, 5.512, 21.895], [3.183, 9.012, 20.503], [0.42, 3.764, 22.262], [4.298, 7.264, 20.794], [5.67, 0.263, 22.266], [0.419, 0.262, 22.265], [7.706, 9.185, 15.909], [8.464, 9.937, 14.112], [5.563, 10.356, 14.779], [9.549, 7.263, 20.791], [7.141, 4.979, 13.508], [8.554, 4.13, 12.614], [7.871, 1.153, 15.235], [5.017, 2.173, 16.348], [7.159, 6.968, 17.583], [6.426, 3.808, 14.65], [2.32, 9.652, 15.074], [3.294, 3.627, 16.353], [4.713, 5.457, 16.665], [2.444, 5.865, 12.987], [2.577, 5.423, 15.165], [4.028, 9.324, 14.495]]}, "run_times": ["melt and quench of 2 cells with the learned potential PET-MAD, 64 runs (156 atoms): 2,221 to 5,518 s each on 4 vCPUs (AMD EPYC, Intel Xeon).", "r²SCAN relaxation, 127 runs (156 atoms): 96 to 543 s each on 16 vCPUs (AMD EPYC, Intel Xeon).", "HSE06 single point, 4 runs (156 atoms): 345 to 803 s each on 16 vCPUs (AMD EPYC, Intel Xeon)."]}